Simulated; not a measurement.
{"series": "A free film of a compound in the phase polar orthorhombic (Pca2₁) with (001) faces, 6 layers of cations thick, at its crystal's own lattice, bare", "what_changes": "the compound", "about": "These values are gathered from the members' own records, and the series may have further members that aren't given here. A pair of members is compared in the methods that have both. The methods disagree on it if two put it in opposite orders, each by more than any stated margin, and it's otherwise too close to tell if one is within that margin. Signs are counted likewise. A percentage is null where the mean size is within the margin. Agreement between methods doesn't show that they're right.", "quantities": [{"quantity": "the film's energy over the compound's usual crystal, in meV per cation", "methods_and_checks": ["Single points, in VASP unless another code is named, on r²SCAN+rVV10 structures that the learned potential PET-MAD searched, at 0 K with static nuclei. One-shot HSE06 is HSE06's energy and levels on r²SCAN+rVV10's orbitals, without self-consistency. r²SCAN+rVV10's bare surface energies, as means over Wulff shapes, against 17 measured on oxides, nearly all by calorimetry on powders: 28% off on average (our mark is 25%), and 7 are too large in size; the changes between them are 79% off (mark 50%), and 37 of 49 go the right way. This missed our marks. The measurements disagree too: monoclinic ZrO2 has 3.45 J/m² by its heat of solution (Radha et al., 2009), and 1.93 by that of adsorbing water (Drazin and Castro, 2015). r²SCAN+rVV10's shifts of the outer atoms, against 18 from diffraction on TiO2, Al2O3, MgO and ZnO: 64% off on average (our mark is 40%), and 12 are too large in size; 16 of 18 have the right sign. This missed our marks. A search with twice the effort, from another seed, found a lower form, by over 0.02 J/m², in 0 of 40 bare films that keep their phase. The largest gain was 0.00 J/m², or 0% of their mean surface energy. The records give the forms so found, but a film with no such start may have missed as much."], "members": [{"member": "HfO2", "note": "It has left its phase, as it was cut, and its middle fits the monoclinic (P2₁/c) crystal.", "r²SCAN+rVV10": 560.1, "r²SCAN": 489.5, "PBEsol": 468.2, "LDA": 542.2, "one-shot HSE06": 448.7, "HSE06": 447.5}, {"member": "ZrO2", "note": "It has left its phase, as it was cut, and its middle fits the monoclinic (P2₁/c) crystal.", "r²SCAN+rVV10": 512.9, "r²SCAN": 446.0, "PBEsol": 433.6, "LDA": 511.4, "one-shot HSE06": 416.8, "HSE06": 416.9}, {"member": "Hf0.5Zr0.5O2", "note": "It has left its phase, as it was cut, and its middle fits the monoclinic (P2₁/c) crystal.", "r²SCAN+rVV10": 528.8, "r²SCAN": 460.6, "PBEsol": 444.9, "LDA": 520.1, "one-shot HSE06": 427.6, "HSE06": 427.2}], "agreement": {"margin": 3.0, "all methods": {"on_each_member's_sign": {"agree": 3, "disagree": 0}, "on_each_pair's_order": {"agree": 3, "disagree": 0}}, "r²SCAN against r²SCAN+rVV10": {"on_each_member's_sign": {"agree": 3, "disagree": 0}, "on_each_pair's_order": {"agree": 3, "disagree": 0}, "mean_difference": -68.6, "mean_absolute_difference_as_percent_of_the_mean_size": 12.8, "mean_absolute_difference_in_changes_between_members_as_percent_of_their_mean_size": 7.8}, "PBEsol against r²SCAN+rVV10": {"on_each_member's_sign": {"agree": 3, "disagree": 0}, "on_each_pair's_order": {"agree": 3, "disagree": 0}, "mean_difference": -85.0, "mean_absolute_difference_as_percent_of_the_mean_size": 15.9, "mean_absolute_difference_in_changes_between_members_as_percent_of_their_mean_size": 26.7}, "LDA against r²SCAN+rVV10": {"on_each_member's_sign": {"agree": 3, "disagree": 0}, "on_each_pair's_order": {"agree": 3, "disagree": 0}, "mean_difference": -9.37, "mean_absolute_difference_as_percent_of_the_mean_size": 1.8, "mean_absolute_difference_in_changes_between_members_as_percent_of_their_mean_size": 34.7}, "one-shot HSE06 against r²SCAN+rVV10": {"on_each_member's_sign": {"agree": 3, "disagree": 0}, "on_each_pair's_order": {"agree": 3, "disagree": 0}, "mean_difference": -103.0, "mean_absolute_difference_as_percent_of_the_mean_size": 19.3, "mean_absolute_difference_in_changes_between_members_as_percent_of_their_mean_size": 32.4}, "HSE06 against r²SCAN+rVV10": {"on_each_member's_sign": {"agree": 3, "disagree": 0}, "on_each_pair's_order": {"agree": 3, "disagree": 0}, "mean_difference": -103.0, "mean_absolute_difference_as_percent_of_the_mean_size": 19.4, "mean_absolute_difference_in_changes_between_members_as_percent_of_their_mean_size": 35.2}}}, {"quantity": "the film's gap, in eV", "methods_and_checks": ["Single points, in VASP unless another code is named, on r²SCAN+rVV10 structures that the learned potential PET-MAD searched, at 0 K with static nuclei. One-shot HSE06 is HSE06's energy and levels on r²SCAN+rVV10's orbitals, without self-consistency. The crystals' ionisation energies in HSE06, one-shot or self-consistent, against 9 from photoemission on oxides and GaN: 7% off on average (our mark is 10%), and 3 are too large in size; the changes between them are 71% off (mark 50%), and 24 of 27 go the right way. This missed our marks. A search with twice the effort, from another seed, found a lower form, by over 0.02 J/m², in 0 of 40 bare films that keep their phase. The largest gain was 0.00 J/m², or 0% of their mean surface energy. The records give the forms so found, but a film with no such start may have missed as much. One-shot gaps are wider than self-consistent ones by 10% in TiO2, 32% in CeO2, and within 5% of them in our other compounds that had both."], "members": [{"member": "HfO2", "note": "It has left its phase, as it was cut, and its middle fits the monoclinic (P2₁/c) crystal.", "r²SCAN+rVV10": 4.22, "one-shot HSE06": 5.43, "HSE06": 5.3}, {"member": "ZrO2", "note": "It has left its phase, as it was cut, and its middle fits the monoclinic (P2₁/c) crystal.", "r²SCAN+rVV10": 3.98, "one-shot HSE06": 5.18, "HSE06": 5.06}, {"member": "Hf0.5Zr0.5O2", "note": "It has left its phase, as it was cut, and its middle fits the monoclinic (P2₁/c) crystal.", "r²SCAN+rVV10": 4.11, "one-shot HSE06": 5.33, "HSE06": 5.21}], "agreement": {"margin": 0.05, "all methods": {"on_each_member's_sign": {"agree": 3, "disagree": 0}, "on_each_pair's_order": {"agree": 3, "disagree": 0}}, "one-shot HSE06 against r²SCAN+rVV10": {"on_each_member's_sign": {"agree": 3, "disagree": 0}, "on_each_pair's_order": {"agree": 3, "disagree": 0}, "mean_difference": 1.21, "mean_absolute_difference_as_percent_of_the_mean_size": 29.5, "mean_absolute_difference_in_changes_between_members_as_percent_of_their_mean_size": 8.3}, "HSE06 against r²SCAN+rVV10": {"on_each_member's_sign": {"agree": 3, "disagree": 0}, "on_each_pair's_order": {"agree": 3, "disagree": 0}, "mean_difference": 1.09, "mean_absolute_difference_as_percent_of_the_mean_size": 26.5, "mean_absolute_difference_in_changes_between_members_as_percent_of_their_mean_size": 8.3}}}, {"quantity": "the vacuum's level beside the polarisation's negative face, over that beside its positive one, in eV", "methods_and_checks": ["Single points, in VASP unless another code is named, on r²SCAN+rVV10 structures that the learned potential PET-MAD searched, at 0 K with static nuclei. One-shot HSE06 is HSE06's energy and levels on r²SCAN+rVV10's orbitals, without self-consistency. It hasn't been checked against measurements. A search with twice the effort, from another seed, found a lower form, by over 0.02 J/m², in 0 of 40 bare films that keep their phase. The largest gain was 0.00 J/m², or 0% of their mean surface energy. The records give the forms so found, but a film with no such start may have missed as much."], "members": [{"member": "HfO2", "note": "It has left its phase, as it was cut, and its middle fits the monoclinic (P2₁/c) crystal.", "r²SCAN+rVV10": 0.0, "r²SCAN": 0.0, "PBEsol": 0.0, "LDA": 0.0}, {"member": "ZrO2", "note": "It has left its phase, as it was cut, and its middle fits the monoclinic (P2₁/c) crystal.", "r²SCAN+rVV10": 0.0, "r²SCAN": 0.0, "PBEsol": 0.0, "LDA": 0.0}, {"member": "Hf0.5Zr0.5O2", "note": "It has left its phase, as it was cut, and its middle fits the monoclinic (P2₁/c) crystal.", "r²SCAN+rVV10": 0.0, "r²SCAN": 0.0, "PBEsol": 0.0, "LDA": 0.0}], "agreement": {"margin": 0.05, "all methods": {"on_each_member's_sign": {"agree": 0, "disagree": 0, "too_close_to_tell": 3}, "on_each_pair's_order": {"agree": 0, "disagree": 0, "too_close_to_tell": 3}}, "r²SCAN against r²SCAN+rVV10": {"on_each_member's_sign": {"agree": 0, "disagree": 0, "too_close_to_tell": 3}, "on_each_pair's_order": {"agree": 0, "disagree": 0, "too_close_to_tell": 3}, "mean_difference": 0.0, "mean_absolute_difference_as_percent_of_the_mean_size": null, "mean_absolute_difference_in_changes_between_members_as_percent_of_their_mean_size": null}, "PBEsol against r²SCAN+rVV10": {"on_each_member's_sign": {"agree": 0, "disagree": 0, "too_close_to_tell": 3}, "on_each_pair's_order": {"agree": 0, "disagree": 0, "too_close_to_tell": 3}, "mean_difference": 0.0, "mean_absolute_difference_as_percent_of_the_mean_size": null, "mean_absolute_difference_in_changes_between_members_as_percent_of_their_mean_size": null}, "LDA against r²SCAN+rVV10": {"on_each_member's_sign": {"agree": 0, "disagree": 0, "too_close_to_tell": 3}, "on_each_pair's_order": {"agree": 0, "disagree": 0, "too_close_to_tell": 3}, "mean_difference": 0.0, "mean_absolute_difference_as_percent_of_the_mean_size": null, "mean_absolute_difference_in_changes_between_members_as_percent_of_their_mean_size": null}}}]}